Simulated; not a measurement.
{"material": "amorphous SiO₂/largely crystalline HfO₂ with an oxide layer of 50% P and 50% V, at 10.9×10¹⁴ cations/cm²", "family": "thinner and thicker dipole layers between amorphous silica and largely crystalline hafnia", "design": {"dopant": "P", "codopant": "V", "share": 50, "cations": 12}, "added_cations_1e14_per_cm2": {"P": 5.44, "V": 5.44}, "method": "Learned potentials made this structure. NEP89 quenched the two films, and PET-MAD relaxed them, and then, with every mass set to 25 u, melted the middle of the stack at 5000 K, held it at 3200 K for 4.5 ps, cooled it to 1400 K in 9 ps and then to 100 K, and relaxed it. r²SCAN at 500 eV (PAW, Γ point, dipole correction) then relaxed it for up to 12 steps, towards 0.12 eV/Å. Atoms tagged 0 stayed where the potentials put them, and those tagged 2 moved as one body. The undoped stacks' and crystalline oxides' values were calculated beforehand in the DFT code, with the same PAW files. A threshold shift is the vacuum step of a blank, which is the same stack with a layer of HfO₂, less this stack's. In trials with P alone, at eight cations a cell, no chain of bonds joined the silica to the hafnia in 3 of 16 cells. The shift of such a cell is that of two separate faces with the oxide between them, and not of a bonded gate stack. The blank's layer has as many cations as this one. What HSE06 adds to the blank is taken from a blank with eight. No cell was tested for whether bonds still join the silica to the hafnia.", "check_against_measurements": "At this dose the method failed its check. With La, Al and Y, mean shifts from the blank were 0.37 V off, where predicting no shift gives 0.29, though the three came out in the measured order. From the stack with no layer, which wasn't the check's zero, they were 0.20 V off. The measured values were interpolated or scaled from other doses, and the other elements and quantities are unchecked at this one. No measured shift was compared for P. No measured shift was compared for V.", "limits": "There is no silicon channel, gate metal or fixed charge, and the layer was put at the interface by hand. The potentials have no explicit long-range electrostatics. PET-MAD's energies favour large dipoles more than r²SCAN's do, so it probably exaggerates differences between layers. The slab's free faces can set its gap. The melt's height is fixed by an assumed volume for each oxide, which the added thickness mostly repeats.", "note": "This is one small glass. Its step scatters from glass to glass by 0.6 to 1.2 V, depending on the layer, so only the mean of many is a prediction. A state's shares are as the DFT code divides it among the atoms, and another division would give other shares.", "zero_of_the_shifts": "The blank only adds HfO₂ to HfO₂, which should shift nothing, yet its vacuum step lies 0.41 ± 0.05 V from that of the stack with no layer, for an unknown cause. So the zero of these shifts is unsure by about that much, and those from the blank were mostly more negative than the measured ones.", "r2SCAN": {"vacuum_step_hafnia_less_silica_eV": -1.16, "slab_gap_eV": 1.917, "highest_filled_state_shares": {"O": 0.95, "Si": 0.0, "Hf": 0.03, "V": 0.01, "P": 0.01}, "lowest_empty_state_shares": {"O": 0.25, "Si": 0.0, "Hf": 0.03, "V": 0.71, "P": 0.0}, "threshold_shift_V": -0.763, "largest_force_left_eV_per_angstrom": 0.103, "dopants": {"P": {"effective_coordination_number": 3.93, "oxygen_bond_angstrom": 1.533, "share_of_its_oxygens_on_Si": 0.14, "share_of_its_oxygens_on_Hf": 0.36}, "V": {"effective_coordination_number": 3.95, "oxygen_bond_angstrom": 1.739, "share_of_its_oxygens_on_Si": 0.12, "share_of_its_oxygens_on_Hf": 0.38}}, "Si_O_Si_bridges": 45, "oxygens_on_one_Si": 6, "O_O_bonds": 0}, "structure_from_the_learned_potentials": {"cell_angstrom": [10.5, 10.5, 32.0], "elements": "O O O O O O Si O Si Si Si O O O O O Si Si Si O O O O O O Si Si Si O O O Si O O O O Si O O O O Si O O O O Si Si O O Si Si O O Si O O O O O Si Si Si Si O O O Si O O O Si O O Hf O O Hf Hf Hf O O O Hf O O O O Hf O O O Hf O O Hf O O O O Hf O Hf O O Hf O O O O O O Hf Hf Hf O Hf Hf O O O Hf Hf O Hf O O O Hf O Hf O O O O O O O O Hf Hf O O Hf O V O O V O P V P O P O O O O O O P V O O O O O O O O O O P O O O P O O V V O O O O", "tags": "010001100100101110101101100111011110100001101111011100001100000110101010222211121121122122122121222111221222211122111111122211121211212121222211111111111111111111111111111111111111111111", "positions_angstrom": [[2.609, 7.785, 8.249], [8.671, 5.457, 14.232], [5.663, 5.964, 8.466], [4.306, 8.141, 6.301], [8.296, 1.01, 6.138], [7.034, 7.868, 11.919], [9.482, 9.884, 11.826], [8.242, 5.737, 7.461], [5.286, 4.387, 8.4], [9.777, 4.366, 11.613], [10.488, 8.053, 6.415], [6.395, 3.799, 7.391], [3.565, 3.882, 11.92], [2.153, 3.563, 5.681], [5.337, 3.829, 9.936], [1.399, 9.879, 9.178], [2.239, 4.728, 11.566], [8.825, 5.439, 5.975], [1.304, 8.262, 9.082], [3.838, 4.085, 7.738], [4.631, 0.9, 10.16], [2.629, 6.205, 12.081], [0.274, 1.742, 5.971], [8.784, 3.388, 12.448], [5.417, 10.028, 12.312], [6.728, 1.001, 6.468], [0.624, 3.317, 6.215], [2.916, 10.097, 13.618], [7.825, 6.93, 9.66], [10.088, 0.445, 10.804], [6.477, 1.127, 8.096], [5.739, 0.206, 9.206], [0.405, 7.017, 13.23], [6.822, 9.927, 10.142], [5.457, 2.224, 12.149], [6.797, 8.0, 7.485], [0.833, 3.527, 9.33], [1.538, 8.068, 5.897], [9.853, 0.628, 8.165], [2.889, 5.972, 6.226], [6.051, 10.086, 6.044], [1.642, 7.475, 12.243], [1.247, 1.973, 9.543], [4.785, 4.361, 5.321], [3.203, 0.708, 12.481], [1.953, 4.526, 9.963], [4.657, 0.879, 11.779], [0.395, 0.609, 9.407], [9.567, 6.902, 5.677], [9.924, 3.843, 10.087], [6.802, 9.474, 11.716], [8.322, 7.201, 11.132], [9.976, 4.324, 5.645], [4.895, 9.647, 8.366], [7.15, 6.618, 8.278], [6.222, 2.207, 5.484], [1.668, 0.106, 14.573], [1.3, 7.777, 10.648], [7.487, 4.775, 5.212], [0.604, 3.731, 7.77], [3.409, 4.463, 6.204], [5.507, 8.925, 7.047], [6.265, 3.812, 5.77], [5.147, 3.719, 11.56], [2.534, 8.676, 12.95], [0.049, 7.833, 8.067], [0.79, 4.347, 12.242], [2.859, 7.511, 6.666], [9.022, 5.831, 11.616], [9.984, 9.557, 6.066], [8.036, 10.286, 12.4], [9.77, 0.587, 6.558], [8.861, 3.664, 24.774], [1.868, 8.915, 24.781], [7.111, 10.328, 25.259], [3.611, 1.269, 26.788], [0.199, 4.714, 23.05], [3.549, 0.777, 21.503], [1.98, 3.62, 22.67], [5.363, 2.416, 26.362], [9.83, 2.08, 22.011], [0.345, 0.849, 19.724], [3.616, 8.96, 26.739], [4.528, 2.166, 18.657], [1.447, 4.376, 20.647], [1.864, 6.193, 24.971], [7.114, 6.519, 26.783], [1.846, 6.95, 21.242], [7.113, 5.078, 25.258], [1.864, 3.665, 24.777], [7.048, 4.817, 23.138], [5.366, 3.662, 24.775], [3.612, 10.328, 25.263], [8.832, 7.468, 21.06], [8.863, 8.913, 24.777], [7.12, 6.215, 21.391], [0.114, 6.519, 26.786], [5.361, 0.941, 24.974], [7.113, 1.27, 26.784], [4.893, 2.344, 20.661], [10.446, 6.227, 21.367], [8.834, 4.937, 21.319], [8.862, 2.416, 26.359], [3.614, 3.711, 26.733], [5.699, 7.651, 20.933], [1.865, 7.664, 26.363], [1.863, 0.943, 24.973], [0.112, 1.271, 26.786], [3.615, 6.517, 26.784], [3.638, 10.064, 23.134], [3.472, 0.476, 19.392], [3.49, 4.831, 23.058], [0.113, 10.33, 25.262], [3.613, 5.078, 25.258], [8.769, 8.831, 22.621], [8.776, 10.397, 21.205], [5.293, 3.552, 22.528], [3.926, 6.62, 20.879], [5.304, 5.126, 21.323], [0.066, 10.188, 23.067], [5.509, 10.426, 21.292], [5.364, 7.665, 26.359], [1.863, 2.416, 26.361], [0.112, 8.961, 26.737], [5.532, 8.857, 22.64], [3.791, 7.621, 22.678], [7.048, 2.337, 22.364], [8.863, 0.94, 24.971], [1.94, 8.498, 22.666], [5.361, 8.913, 24.775], [7.119, 1.091, 20.716], [7.16, 10.061, 23.217], [5.364, 6.19, 24.969], [3.694, 2.34, 22.871], [7.11, 8.962, 26.734], [1.66, 1.762, 21.804], [7.113, 3.712, 26.735], [6.112, 10.461, 16.104], [0.11, 3.712, 26.733], [0.113, 5.08, 25.259], [8.864, 7.665, 26.362], [8.864, 6.192, 24.972], [7.155, 7.562, 22.971], [8.67, 3.576, 22.696], [8.197, 1.601, 16.392], [0.219, 0.681, 21.578], [0.051, 7.617, 22.883], [7.026, 3.3, 14.548], [9.974, 5.066, 17.85], [2.69, 2.984, 18.913], [7.12, 4.17, 18.821], [7.596, 4.262, 13.457], [9.679, 1.641, 15.995], [9.367, 8.444, 11.108], [0.336, 9.809, 14.601], [10.482, 1.196, 17.308], [10.197, 2.838, 15.354], [4.089, 9.312, 17.03], [4.103, 1.306, 16.725], [6.208, 4.683, 12.338], [8.012, 9.457, 17.616], [2.182, 4.386, 19.248], [9.742, 6.821, 14.695], [3.55, 8.092, 19.503], [3.362, 5.323, 19.37], [1.812, 9.906, 21.268], [4.134, 10.154, 14.705], [9.758, 0.281, 15.149], [8.616, 7.915, 14.622], [10.489, 9.711, 13.091], [6.95, 5.574, 19.374], [7.422, 3.135, 19.921], [6.17, 0.769, 18.749], [9.999, 1.669, 18.759], [8.263, 4.321, 17.747], [5.849, 3.63, 18.101], [1.313, 4.825, 18.05], [4.582, 10.474, 16.165], [8.558, 1.146, 18.899], [10.169, 3.144, 18.861], [3.07, 9.404, 18.588], [7.336, 0.354, 17.452], [9.986, 6.064, 16.431], [9.919, 6.041, 19.139], [0.467, 8.527, 15.325], [1.55, 9.285, 18.178]]}, "structure_after_r2SCAN": {"cell_angstrom": [10.5, 10.5, 32.0], "elements": "O O O O O O Si O Si Si Si O O O O O Si Si Si O O O O O O Si Si Si O O O Si O O O O Si O O O O Si O O O O Si Si O O Si Si O O Si O O O O O Si Si Si Si O O O Si O O O Si O O Hf O O Hf Hf Hf O O O Hf O O O O Hf O O O Hf O O Hf O O O O Hf O Hf O O Hf O O O O O O Hf Hf Hf O Hf Hf O O O Hf Hf O Hf O O O Hf O Hf O O O O O O O O Hf Hf O O Hf O V O O V O P V P O P O O O O O O P V O O O O O O O O O O P O O O P O O V V O O O O", "tags": "010001100100101110101101100111011110100001101111011100001100000110101010222211121121122122122121222111221222211122111111122211121211212121222211111111111111111111111111111111111111111111", "positions_angstrom": [[2.609, 7.785, 8.249], [8.586, 5.662, 14.11], [5.663, 5.964, 8.466], [4.306, 8.141, 6.301], [8.296, 1.01, 6.138], [7.054, 7.915, 11.917], [9.463, 9.963, 11.793], [8.242, 5.737, 7.461], [5.286, 4.387, 8.4], [9.791, 4.432, 11.587], [10.488, 8.053, 6.415], [6.395, 3.799, 7.391], [3.576, 3.946, 11.911], [2.153, 3.563, 5.681], [5.344, 3.813, 9.917], [1.397, 9.905, 9.163], [2.25, 4.788, 11.551], [8.825, 5.439, 5.975], [1.304, 8.289, 9.066], [3.838, 4.085, 7.738], [4.631, 0.929, 10.146], [2.644, 6.27, 12.054], [0.274, 1.742, 5.971], [8.762, 3.486, 12.415], [5.409, 10.079, 12.307], [6.728, 1.001, 6.468], [0.624, 3.317, 6.215], [2.91, 10.193, 13.587], [7.813, 6.956, 9.655], [10.071, 0.525, 10.778], [6.477, 1.127, 8.096], [5.732, 0.215, 9.202], [0.404, 7.121, 13.158], [6.809, 9.943, 10.141], [5.461, 2.276, 12.138], [6.797, 8.0, 7.485], [0.85, 3.55, 9.329], [1.538, 8.068, 5.897], [9.853, 0.628, 8.165], [2.889, 5.972, 6.226], [6.051, 10.086, 6.044], [1.666, 7.548, 12.213], [1.268, 1.996, 9.536], [4.785, 4.361, 5.321], [3.192, 0.791, 12.437], [1.968, 4.56, 9.95], [4.663, 0.932, 11.763], [0.4, 0.643, 9.395], [9.567, 6.902, 5.677], [9.942, 3.878, 10.073], [6.794, 9.515, 11.719], [8.336, 7.267, 11.108], [9.976, 4.324, 5.645], [4.895, 9.647, 8.366], [7.15, 6.618, 8.278], [6.222, 2.207, 5.484], [1.653, 0.211, 14.533], [1.301, 7.82, 10.627], [7.487, 4.775, 5.212], [0.604, 3.731, 7.77], [3.409, 4.463, 6.204], [5.507, 8.925, 7.047], [6.265, 3.812, 5.77], [5.15, 3.765, 11.539], [2.545, 8.762, 12.925], [0.049, 7.833, 8.067], [0.801, 4.409, 12.225], [2.859, 7.511, 6.666], [9.078, 5.91, 11.558], [9.984, 9.557, 6.066], [8.023, 10.352, 12.383], [9.77, 0.587, 6.558], [8.683, 4.264, 24.591], [1.69, 9.515, 24.598], [6.934, 10.928, 25.076], [3.434, 1.869, 26.605], [0.027, 5.315, 22.871], [3.359, 1.352, 21.329], [1.763, 4.149, 22.472], [5.185, 3.016, 26.179], [9.776, 2.661, 22.045], [0.2, 1.472, 19.556], [3.439, 9.56, 26.556], [4.394, 2.597, 18.453], [1.323, 4.917, 20.455], [1.687, 6.793, 24.788], [6.936, 7.119, 26.601], [1.643, 7.493, 21.158], [6.935, 5.678, 25.075], [1.686, 4.265, 24.594], [6.886, 5.397, 22.961], [5.188, 4.262, 24.592], [3.435, 10.928, 25.08], [8.642, 8.047, 20.893], [8.685, 9.512, 24.595], [6.952, 6.756, 21.221], [-0.063, 7.119, 26.603], [5.184, 1.541, 24.791], [6.936, 1.87, 26.601], [4.832, 2.786, 20.475], [10.252, 6.8, 21.214], [8.67, 5.485, 21.148], [8.684, 3.016, 26.176], [3.437, 4.31, 26.55], [5.458, 8.113, 20.839], [1.688, 8.264, 26.181], [1.686, 1.542, 24.79], [-0.065, 1.87, 26.603], [3.437, 7.117, 26.601], [3.422, 10.649, 22.945], [3.207, 1.026, 19.22], [3.28, 5.434, 22.781], [-0.064, 10.929, 25.079], [3.436, 5.678, 25.075], [8.603, 9.394, 22.467], [8.759, 11.039, 21.071], [5.152, 4.092, 22.381], [3.706, 7.052, 20.91], [5.161, 5.59, 21.125], [-0.051, 10.71, 22.937], [5.317, 10.922, 21.128], [5.186, 8.265, 26.177], [1.686, 3.015, 26.179], [-0.065, 9.561, 26.554], [5.334, 9.39, 22.476], [3.583, 8.198, 22.616], [6.891, 2.897, 22.24], [8.685, 1.54, 24.788], [1.722, 9.072, 22.524], [5.184, 9.513, 24.592], [6.867, 1.662, 20.61], [7.002, 10.655, 22.993], [5.186, 6.79, 24.786], [3.532, 2.927, 22.68], [6.933, 9.561, 26.551], [1.529, 2.336, 21.555], [6.936, 4.312, 26.553], [5.896, 10.347, 16.333], [-0.067, 4.312, 26.55], [-0.065, 5.68, 25.076], [8.686, 8.265, 26.18], [8.686, 6.792, 24.789], [6.989, 8.137, 22.805], [8.539, 4.132, 22.533], [7.996, 1.582, 16.163], [0.024, 1.192, 21.412], [-0.16, 8.169, 22.749], [6.972, 3.488, 14.515], [9.81, 5.471, 17.76], [2.688, 3.611, 18.738], [6.945, 4.668, 18.68], [7.581, 4.396, 13.396], [9.472, 1.747, 15.779], [9.361, 8.526, 11.066], [0.331, 9.9, 14.547], [10.305, 1.596, 17.133], [9.897, 2.874, 14.97], [3.532, 9.734, 17.0], [4.148, 1.628, 16.551], [6.204, 4.774, 12.256], [7.91, 9.746, 17.905], [2.081, 4.975, 19.072], [9.687, 7.017, 14.567], [3.347, 8.71, 19.624], [3.179, 6.002, 19.204], [1.561, 10.468, 21.081], [4.126, 10.316, 14.676], [9.73, 0.297, 15.15], [8.6, 8.147, 14.435], [10.5, 9.834, 13.035], [6.786, 6.079, 19.214], [7.28, 3.648, 19.789], [6.012, 1.194, 18.665], [9.818, 2.155, 18.544], [8.077, 4.786, 17.599], [5.68, 4.108, 17.972], [1.178, 5.342, 17.888], [4.404, 10.673, 16.175], [8.377, 1.669, 18.706], [10.023, 3.638, 18.563], [2.667, 9.867, 18.655], [7.179, 0.554, 17.47], [9.868, 6.364, 16.277], [9.734, 6.511, 18.992], [0.478, 8.604, 15.24], [1.137, 9.578, 18.368]]}, "run_times": ["melt and quench of 2 cells with the learned potential PET-MAD, 64 runs (186 atoms): 2,482 to 6,458 s each on 4 vCPUs (AMD EPYC, Intel Xeon).", "r²SCAN relaxation, 127 runs (186 atoms): 178 to 1,046 s each on 16 vCPUs (AMD EPYC, Intel Xeon).", "HSE06 single point, 4 runs (186 atoms): 775 to 1,343 s each on 16 vCPUs (AMD EPYC, Intel Xeon)."]}